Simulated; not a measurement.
{"material": "amorphous Hf₆₀Nb₂₆Zr₈Ge₆ oxide", "family": "optical oxide films and glasses", "design": {"base": "Hf", "second": "Zr", "second_percent": 8, "third": "Ge", "third_percent": 6, "fourth": "Nb", "fourth_percent": 26}, "nominal_atomic_percent": {"Ge": 1.92, "Hf": 19.17, "Nb": 8.31, "O": 68.05, "Zr": 2.56}, "method": "The learned potential PET-MAD-S 1.6 cooled 6 melts of about 99 atoms (starting temperature 4000 to 4500 K) at 88 to 99 K/ps, with its pressure corrected to DFT's, to 45% of their starting temperature, and then to 300 K in a few ps. r²SCAN+rVV10 then relaxed each glass's atoms and volume at 0 K. Springs kept the hot anions from pairing. So fast a quench leaves more disorder than a real glass has, and the composition may really crystallise or unmix. VASP then calculated the cells in r²SCAN+rVV10 at one k-point, without spin. A cell counts as relaxed if no force is over 0.15 eV/Å. A learned potential proposes how the ions follow a strain or a field, and directions in which it slides are pinned. That can leave one cell's modulus a fifth too high. The moduli are Voigt's averages, an upper bound. Neighbours are counted within 1.32 times the cation's usual distance to its three nearest anions, and their means are over the cations. The mean bond length averages each kind of bond's median. The formation energy is from the elements' crystals and molecules, whose runs had their own cutoff and k-meshes, with no correction. The electrons' responses are plain r²SCAN's. The spectrum is of independent electrons on a finer mesh, with the empty bands raised by HSE06's shift. Tauc's line is fitted where α is 30,000 to 200,000 per cm, and no gap is given where it ends well below the cells' lowest transitions. The index is at 633 nm, from ε∞ in a finite field, with that spectrum's dispersion.", "check_against_measurements": {"summary": "Against measurements on dense films and bulk glasses of oxides and oxynitrides, this method's mean error, and its root-mean-square error in a change, were: density 1% low and 5% (45 cases); Young's modulus 18% low and 21% (29 cases); index 1% high and 3% (34 cases); dielectric constant κ 3% low and 37% (76 cases); Tauc gap 13% low and 23% (31 cases, and 1 with no value). Over amorphous materials of all sorts, they were 1% high and 2% for 50 bond lengths, and 1% high and 13% for 53 coordination numbers. No formation energy or thermal conductivity was compared.", "properties": {"density": {"bar": "met", "least_change_taken_as_resolved": "12%"}, "Young's modulus": {"bar": "missed, with an error in a change of 21% (23% among films), against a bar of 11% and 64% for predicting no change", "least_change_taken_as_resolved": "26%"}, "refractive index": {"bar": "missed, with an error in a change of 4.1% among films, against a bar of 3.5% and 19% for predicting no change", "least_change_taken_as_resolved": "7%"}, "dielectric constant κ": {"bar": "missed, with an error in a change of 37% (45% among films), against a bar of 15% and 90% for predicting no change", "least_change_taken_as_resolved": "57%"}, "Tauc gap": {"bar": "missed, with an error in a change of 23%, against a bar of 9% and 39% for predicting no change", "least_change_taken_as_resolved": "26%"}, "mean bond length": {"bar": "missed, with an error in a change of 2.7% among films, against a bar of 2% and 22% for predicting no change", "least_change_taken_as_resolved": "4%"}, "mean coordination number": {"bar": "missed, with an error in a change of 13% (15% among films), against a bar of 10% and 69% for predicting no change", "least_change_taken_as_resolved": "17%"}}}, "density_g_per_cm3": {"mean": 7.367, "standard_error": 0.099, "cells": 6}, "youngs_modulus_gpa": {"mean": 124.39, "standard_error": 6.45, "cells": 6}, "refractive_index": {"mean": 2.098, "standard_error": 0.011, "cells": 4}, "static_dielectric_constant": {"mean": 17.943, "standard_error": 0.501, "cells": 4}, "tauc_gap_ev": {"mean": 4.411, "standard_error": 0.062, "cells": 4}, "mean_coordination": {"mean": 6.216, "standard_error": 0.071, "cells": 6}, "mean_bond_length_angstrom": {"mean": 2.068, "standard_error": 0.005, "cells": 6}, "formation_energy_ev_per_atom": {"mean": -3.359, "standard_error": 0.009, "cells": 6}, "reuss_lower_bound_on_youngs_modulus_gpa": 111.214, "neighbours": {"Ge": {"O": {"number": 4.364, "median_distance_angstrom": 1.781}}, "Hf": {"O": {"number": 6.439, "median_distance_angstrom": 2.103}}, "Nb": {"O": {"number": 6.0, "median_distance_angstrom": 2.002}}, "O": {"Ge": {"number": 0.119, "median_distance_angstrom": 1.781}, "Hf": {"number": 1.812, "median_distance_angstrom": 2.103}, "Nb": {"number": 0.741, "median_distance_angstrom": 2.002}, "Zr": {"number": 0.244, "median_distance_angstrom": 2.154}}, "Zr": {"O": {"number": 6.6, "median_distance_angstrom": 2.154}}}, "spectrum": {"note": "Near and below the gap it includes the defect states that so fast a quench leaves.", "photon_energy_ev": [3.4, 3.9, 4.4, 4.9, 5.4, 5.9, 6.4, 6.9, 7.4], "epsilon_2": [0.0, 0.0, 0.029, 0.33, 1.122, 2.109, 3.068, 3.625, 4.392]}, "notes_on_the_results": {"remarks": ["HSE06's highest filled and lowest empty levels at Γ, which may be a defect's, lie 4.50, 4.27, 4.42, 4.29 eV apart in the cells. It puts the six levels on each side of the gap 1.11 eV further apart, on average, than r²SCAN does.", "Tauc's line is fitted to the cells' mean r²SCAN spectrum of independent electrons, raised by that much, where α is 30,000 to 200,000 cm⁻¹. α first reaches 10,000 cm⁻¹ at 4.65 eV and 100,000 cm⁻¹ at 5.35 eV.", "The cells' own indices are 2.111, 2.097, 2.117, 2.067, and those cells' mean density is 7.269 g/cm³."]}, "run_times": ["melt and quench on the learned potential PET-MAD-S 1.6 (with VASP's single points, to correct its pressure), 6 runs (97 to 101 atoms): 7,097 to 10,020 s each on 4 vCPUs (AMD EPYC).", "r²SCAN+rVV10 relaxation in VASP, 6 runs (97 to 101 atoms): 613 to 4,834 s each on 16 vCPUs (AMD EPYC).", "r²SCAN response to a field in VASP, 4 runs (97 to 100 atoms): 2,394 to 2,616 s each on 16 vCPUs (AMD EPYC).", "r²SCAN+rVV10 force constants in VASP, 4 runs (97 to 100 atoms): 1,279 to 1,652 s each on 16 vCPUs (AMD EPYC, Intel Xeon).", "r²SCAN+rVV10 elastic constants in VASP, 6 runs (97 to 101 atoms): 1,692 to 5,293 s each on 16 vCPUs (AMD EPYC, Intel Xeon).", "HSE06 levels in VASP, 4 runs (97 to 100 atoms): 280 to 407 s each on 16 vCPUs (AMD EPYC).", "r²SCAN optical spectrum in VASP, 4 runs (97 to 100 atoms): 691 to 1,100 s each on 16 vCPUs (AMD EPYC)."]}